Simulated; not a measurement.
{"formula": "HgGa2Br8", "space_group": "C2/m", "property": "effective masses", "method": {"name": "r²SCAN+rVV10 without spin–orbit coupling or phonons, as the bare bands' conductivity masses, averaged over each edge's carriers at 300 K", "program": "The DFT code and BoltzTraP2 26.3.1", "known_error": "We have no test on bands as narrow as its holes', whose masses depend strongly on the functional, and whose real carriers often hop as small polarons, while in our tests the electrons' masses of 12 semiconductors were 8% off HSE06's."}, "notes": ["A carrier's mass is the harmonic mean over directions.", "The distance to the next band is the least at one k-point, among the states within 0.1 eV of the edge.", "Spin–orbit coupling on its heavy atoms can change the masses markedly.", "Coordinates of k are in the reciprocal axes of the conventional cell.", "The remaining notes are on the crystal's structure and ground state.", "The gap of a halide in r²SCAN+rVV10 is typically 25 to 35% too narrow, by our tests."], "caution": "Some of these results are doubtful; see the notes after them.", "structure": {"cell": {"a": 13.655, "b": 7.965, "c": 6.429, "beta": 93.17}, "sites": [["Hg", "2a", 0, 0, 0], ["Ga", "4i", 0.181, 0, 0.6232], ["Br", "4i", 0.1808, 0, 0.259], ["Br", "4i", 0.3408, 0, 0.751], ["Br", "8j", 0.0898, 0.2312, 0.7458]], "relaxed_in": "r²SCAN+rVV10", "starting_structure": "a calculated one from the Alexandria database"}, "values": {"electron_mass_mₑ": 0.85, "electron_masses_by_direction_mₑ": {"at 9° from a": 0.59, "along b": 0.93, "at 9° from the normal to the ab plane": 1.3}, "electron_density_of_states_mass_mₑ": 0.79, "effective_density_of_conduction_states_at_300_K_per_cm3": 1.7e+19, "conduction_bottom_at": "Γ", "distance_to_the_next_conduction_band_eV": 1.02, "hole_mass_mₑ": 3.8, "hole_masses_by_direction_mₑ": {"along b": 1.9, "at 2° from [10−1]": 7.0, "at 26° from the normal to the ab plane": 9.7}, "hole_density_of_states_mass_mₑ": 5.5, "effective_density_of_valence_states_at_300_K_per_cm3": 3.2e+20, "valence_top_at": "Γ", "distance_to_the_next_valence_band_eV": 0.0}, "ground_state": {"method": "r²SCAN+rVV10", "program": "dft", "energy_above_hull_meV_per_atom": 8, "magnetic_order": "none"}, "notes_on_the_results": {"notes": ["With spin–orbit coupling the valence top is at a point near k = (0.39, 0, −0.03), so the holes' masses may differ from these.", "The remaining notes are on the crystal's structure and ground state.", "The crystal's relaxation moved far from the starting structure.", "The crystal lies 8 meV per atom above another structure of this formula, one from Alexandria in space group C2/c."]}, "run_times": {"this_property": ["r²SCAN+rVV10 single point with band energies, 5 runs (11 atoms, 30 k-points): from 8 s (bands at 48 k-points) to 26 s (bands at 285 k-points) on 16 vCPUs (Intel Xeon), summing to 78 s.", "BoltzTraP2, band interpolation and Boltzmann transport (11 atoms, 8 bands, 562 irreducible k-points): 5 s on 4 vCPUs (Intel Xeon).", "Together these used 21 vCPU-minutes."]}}